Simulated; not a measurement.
{"formula": "MnSn2(BO3)2", "space_group": "C2/m", "property": "electric field gradients and quadrupole couplings", "method": {"name": "r²SCAN+U+rVV10 (U = 1.7 eV on Mn)", "program": "dft", "known_error": "In our tests on 74 crystals, none a known magnet or with a U, 83 quadrupole couplings lay typically 10% from the measured ones, but small ones can be far off, and in four salts with nearly degenerate d orbitals Fe's Mössbauer splittings were mostly 1.6 to 3 times too large."}, "notes": ["The gradients are for atoms at rest. Vzz is the tensor's principal value of largest size. A coupling is the size of eQVzz/h, for the isotope's tabulated quadrupole moment Q (Stone, IAEA, INDC(NDS)-0833, 2021). A site's number counts its element's sites in the structure's order.", "Spin–orbit coupling is left out, which can move the gradients at and beside Sn. In our tests it moved some heavy elements' by next to nothing, and Bi's in Bi₂Se₃ by over half.", "The gradients are those of the magnetic state, whose order, uneven filling of the orbitals or slight distortion can give a site a gradient or an asymmetry that the structure's symmetry forbids. Where it makes a site's atoms differ, the largest is given. An NQR line leaves out the hyperfine field of that order, which would split it.", "The remaining notes are on the crystal's structure and ground state.", "In our tests on oxides of divalent Mn or Ni, the gap in r²SCAN with a U was mostly too narrow, by up to 1.8 eV.", "r²SCAN+U+rVV10 can choose the wrong magnetic order, or give one to a crystal that really has none."], "caution": "The crystal's structure or ground state is in some doubt; see the notes after the results.", "structure": {"cell": {"a": 8.235, "b": 5.677, "c": 6.223, "beta": 96.29}, "sites": [["Mn", "2a", 0, 0, 0], ["Sn", "4i", 0.2966, 0, 0.6755], ["B", "4i", 0.4001, 0, 0.156], ["O", "4i", 0.2617, 0, 0.0133], ["O", "8j", -0.0186, 0.2952, 0.2271]], "relaxed_in": "r²SCAN+U+rVV10 (U = 1.7 eV on Mn)", "starting_structure": "a calculated one from the Alexandria database"}, "values": {"sites": {"Mn": {"Vzz_1e21_V_per_m2": 3.84, "asymmetry": 0.06, "isotope": "55Mn", "quadrupole_coupling_size_MHz": 30.6, "highest_NQR_line_MHz": 9.18}, "Sn": {"Vzz_1e21_V_per_m2": -26.3, "asymmetry": 0.19}, "B": {"Vzz_1e21_V_per_m2": 2.68, "asymmetry": 0.05, "Vzz_axis": "at 88° to its shortest bond (to O)", "isotope": "11B", "quadrupole_coupling_size_MHz": 2.63, "highest_NQR_line_MHz": 1.32}, "O1": {"Vzz_1e21_V_per_m2": -10.7, "asymmetry": 0.45, "isotope": "17O", "quadrupole_coupling_size_MHz": 6.59, "highest_NQR_line_MHz": 1.91}, "O2": {"Vzz_1e21_V_per_m2": 4.2, "asymmetry": 0.75, "isotope": "17O", "quadrupole_coupling_size_MHz": 2.6, "highest_NQR_line_MHz": 0.717}}}, "ground_state": {"method": "r²SCAN+U+rVV10", "program": "dft", "energy_above_hull_meV_per_atom": 156, "magnetic_order": "antiferromagnetic"}, "notes_on_the_results": {"notes": ["By Löwdin's projections, B's p orbital along the axis of Vzz holds 0.55 electrons, and the two across it 0.64 each on average. These counts move charge from anions to cations, so they compare only between sites with like neighbours, and to about 0.03 electron. In our tests an imbalance of under 0.2 electron followed the gradient poorly.", "The remaining notes are on the crystal's structure and ground state.", "The crystal's relaxation moved far from the starting structure."]}, "run_times": {"this_property": ["r²SCAN+U+rVV10 single point with electric field gradients (22 atoms, 144 k-points, spin-polarised): 27 s on 16 vCPUs (AMD EPYC).", "r²SCAN+U+rVV10 single point (22 atoms, 144 k-points, spin-polarised): 43 s on 16 vCPUs (AMD EPYC).", "Together these used 19 vCPU-minutes."]}}